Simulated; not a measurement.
{"formula": "Rb3PrTm2Te6", "space_group": "C2/m", "property": "relaxed structure and formation energy", "method": {"name": "r²SCAN+rVV10", "program": "our DFT code"}, "notes": ["A learned potential took the relaxation's first steps, and DFT finished it. No distortion of lower symmetry was looked for, except any that an order of spins or orbitals brings, so the crystal may be unstable against one.", "The hull is built from a list of measured and predicted phases of these elements, in the same method. Most of those were relaxed by a learned potential and then loosely by DFT, which in a few left the potential's cell as it was.", "A label such as Rb1 counts that element's sites, in the structure's order.", "The formation energy is relative to bcc Rb, double hcp Pr, hcp Tm (taken without spin, though weak 5d moments would lower that metal by about 25 meV per atom in r²SCAN with 4f frozen) and trigonal Te.", "Our list of phases has no other structure of this formula, so none was compared.", "Pr and Tm are calculated as trivalent, with their 4f electrons held in the core, so those moments and levels are left out. Their PAW files are pslibrary's, regenerated with an added f projector that was set by agreement with VASP.", "Holding 4f in the core leaves false steps in formation energy from one lanthanide to the next. The energy above the hull mostly cancels these steps. A frozen 4f shell overstates the lanthanides' contraction. In our r²SCAN tests against measured cells, insulators' volumes were typically 2% too large with Pr or Nd and 1 to 2% too small with Dy to Tm, against 0.5% too large with Y, La or Lu. Tm's empty 4f level may really lie below the conduction band, and narrow the gap.", "The gap in r²SCAN+rVV10 is typically 20 to 30% too narrow, by our tests."], "values": {"formation_energy_eV_per_atom": -1.633, "energy_above_hull_meV_per_atom": 4, "band_gap_eV": 1.59, "gap_is_direct": false, "least_direct_gap_eV": 2.18, "density_g_per_cm3": 5.61, "volume_Å3_per_atom": 37.01, "magnetic_order_without_4f_moments": "none", "dimensions_of_bonding": 3, "is_polar": false, "nearest_neighbours_Å": {"Tm–Te": 3.07, "Pr–Te": 3.19, "Rb–Te": 3.55}, "neighbours": {"Rb1": "6 Te (2 at 3.55 and 4 at 3.65 Å) [RbTe₆ octahedron, angles 76 to 104°]", "Rb2": "6 Te (2 at 3.58, 2 at 3.62 and 2 at 3.65 Å) [RbTe₆ octahedron, angles 75 to 105°]", "Pr": "6 Te at 3.19 Å [PrTe₆ octahedron, angles 86 to 94°]", "Tm": "6 Te at 3.07 Å [TmTe₆ octahedron, angles 85 to 92°]", "Te1": "2 Tm at 3.07 Å, 1 Pr at 3.19 Å and 3 Rb (1 at 3.55 and 2 at 3.62 Å)", "Te2": "2 Tm at 3.07 Å, 1 Pr at 3.19 Å and 3 Rb (1 at 3.58 and 2 at 3.65 Å)"}, "lowest_mixture_of_other_formulas": [{"formula": "RbTmTe2", "space_group": "P6_3/mmc", "share_of_atoms": 0.667, "formation_energy_eV_per_atom": -1.619, "structure_is_by_analogy": true}, {"formula": "RbPrTe2", "space_group": "R-3m", "share_of_atoms": 0.333, "formation_energy_eV_per_atom": -1.672, "structure_is_by_analogy": true}], "energy_above_that_mixture_meV_per_atom": 4}, "structure": {"cell": {"a": 7.796, "b": 13.505, "c": 8.829, "beta": 107.15}, "sites": [["Rb", "2a", 0, 0, 0], ["Rb", "4g", 0, 0.3376, 0], ["Pr", "2d", 0, 0.5, 0.5], ["Tm", "4h", 0, 0.1672, 0.5], ["Te", "4i", 0.221, 0, 0.701], ["Te", "8j", 0.2407, 0.3271, 0.7029]], "relaxed_in": "r²SCAN+rVV10", "before_relaxation": {"source": "a calculated one from the Alexandria database", "space_group": "C2/m", "cell": {"a": 7.881, "b": 13.651, "c": 8.952, "beta": 107.1}, "sites": [["Rb", "2a", 0, 0, 0], ["Rb", "4g", 0, 0.3365, 0], ["Pr", "2d", 0, 0.5, 0.5], ["Tm", "4h", 0, 0.1671, 0.5], ["Te", "4i", 0.2211, 0, 0.6991], ["Te", "8j", 0.2395, 0.3274, 0.7002]]}}, "notes_on_the_results": {"notes": ["Through its 6 Te, Pr shares edges with 6 Tm. Through its 6 Te, Tm shares edges with 3 Pr and 3 Tm. That count leaves out Rb.", "No moments survive from a start with parallel spins.", "The band gap is indirect, from Γ to the zone-boundary point k = (0, 1, 0). The least direct gap lies at a point near k = (0, 0.89, 0). The calculation leaves out spin–orbit coupling, which may narrow its gap. In our tests on 257 tellurides, it took 0.2 eV off the gap in the median, and up to 0.6. Here k is in the reciprocal axes of the conventional cell.", "A further run with spin–orbit coupling gave no result, since in it the electrons did not reach self-consistency."], "on_the_method": {"known_error": "On compounds with a large volume per atom in our tests, it missed measured formation enthalpies by 0.06 eV per atom and volumes by 1.7% on average. Its competing phases and elements may have used any of our builds. Put on one zero, their energies agreed within 0.13 meV per atom in nine of ten, but about one magnetic run in fifty ended in another state."}}, "run_times": {"relaxation_and_ground_state": ["The learned potential PET-OMat, first guess at the structure, which DFT may not use (12 atoms): 6 s on 4 vCPUs (AMD EPYC).", "Our DFT code, r²SCAN+rVV10 single point (12 atoms, 3×3×3 k-mesh, spin-polarised): 32 s on 4 vCPUs (Intel Xeon).", "Our DFT code, r²SCAN+rVV10 relaxation, 2 runs (12 atoms): 12 s (3×3×3 k-mesh, 5 steps) and 13 s (100 k-points, 2 steps) on 16 vCPUs (Intel Xeon).", "Our DFT code, r²SCAN+rVV10 single point with band energies, 3 runs (12 atoms, 3×3×3 k-mesh): from 10 s (bands at 39 k-points) to 25 s (bands at 43 k-points) on 16 vCPUs (Intel Xeon), summing to 47 s.", "Our DFT code, r²SCAN+rVV10 single point with band energies, 2 runs (12 atoms, 3×3×3 k-mesh, bands at 9 k-points): 22 to 26 s each on 4 vCPUs (Intel Xeon)."]}}